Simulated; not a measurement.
{"material": "ZrO2 with Gd on 6.25% of the cation sites and compensating vacancies on 1.56% of the O sites, as a (001) film at -1% biaxial strain", "series": ["Fluorite oxides with 2 Gd on cation sites and 1 anion vacancy, in a cell of 32 formula units, as a (001) film at -1% strain: the host changes", "ZrO2 with 2 X on cation sites and 1 anion vacancy, in a cell of 32 formula units, as a (001) film at -1% strain: the element X changes", "ZrO2 with 2 Gd on cation sites and 1 anion vacancy, in a cell of 32 formula units, as a (001) film: the strain changes"], "method": "Plane-wave PAW DFT in our DFT code, with static nuclei, in a neutral periodic cell of 32 formula units, Zr30Gd2O63. Structures were searched with the learned potential PET-MAD, which also proposed the steps, and relaxed on r²SCAN+rVV10's forces at the k-point (¼, ¼, ¼). Values in r²SCAN, PBEsol and LDA are each relaxed again in that functional, on its own lattice, and HSE06's are single points on the r²SCAN+rVV10 structures. Energies, gaps and charges are taken on four k-points that include Γ, after a search for lower electronic states, which also tries spin in the main method, and in the others if the gap is narrow. A gap is between the last filled and the first empty level there, a defect's included. The smooth cutoff is centred at 570 eV, or 510 eV in HSE06. The film is a bulk cell with no surfaces, whose plane is held at this strain from the same composition's stress-free polar phase (positive is tensile). It can stretch and shear out of that plane. The polar phase's long axis is a, its polar and spacer layers alternate along b, and its polar axis is c. Space groups are those of the pure oxides. Each phase was tested for a plateau by relaxing its atoms further, towards 0.001 eV/Å, and then its cell if they moved, and any fall of over 0.5 meV per formula unit was kept. The cations are in one fixed quasi-random arrangement. The 4f shell of Gd is held in the core. Coordinations are Hoppe's effective ones, with their weighted bond lengths. PET-MAD tried each compensating vacancy or guest anion on each site in turn, separately in each stress-free phase. The search for the tetragonal phase leans against forms in which Hf and Zr lose their eighth bond, and of two searches for a sevenfold phase, one that keeps it whole is preferred to one that half collapses. Each rival phase is clamped to the same plane, in the lowest of the orientations that fit it best. The polar phase has the film's named orientation, and is listed again in its own lowest one, which is the fair match for its rivals. Lattices are in the first one's axes. The orientations that are tried follow the pure phase's shape and symmetry, so with dopants or vacancies an untried one can lie lower. The other methods keep the main one's orientations, which needn't be their lowest, as the functionals differ in how far they favour a denser one. A phase that wasn't found may last in an orientation that fits less well. Two cells' levels are lined up by the mean electrostatic potential at their O atoms. There is no vibrational, surface or interface energy.", "known_errors": ["The checks against measurements give mean differences, for r²SCAN+rVV10 unless another method is named. Our marks were set beforehand. A value's is in brackets, and changes between compositions or stresses have to be within 50% of their size, with 80% going the right way.", "The polar phase's lattice constants, against measured ones of HfO2 with Ce, Y or Zr and of ZrO2: 0.6% off on 16 values (mark 1%). This met our marks.", "The HSE06 gap, against a film of Hf0.5Zr0.5O2: 6% too high on 1 value (mark 10%). This met our marks.", "The tetragonal phase's energy over the monoclinic's at 0 K, against the heats of that change in hot HfO2 and ZrO2: 28% too high on 2 values (mark 30%); the change is 98% off. This missed our marks.", "Whether the dopants with which one lab found a high remanent polarisation (Y, La, Sr, Ba, Nd, Sm and Er) favour polar over monoclinic HfO2, at 6.25%, more than those with a low one (Al, Ga, In, Mg, Co and Ni): 42 of 42 pairs go the right way. This met our marks. The order within either group wasn't tested.", "Which way HfO2's phases move with more Y, Sr, Ba, Mg or Ce, against experiment: 5 of 6 go the right way. This met our marks. The wrong one is Mg's.", "Other dopants weren't checked, nor the effects of vacancies or strain.", "VASP's r²SCAN+rVV10 differs by 6% on 23 energies (of 36 meV per formula unit on average).", "In undoped crystals, on 33 energies (of 47 meV per formula unit on average), the differences from the RPA are 6% for r²SCAN+rVV10, 33% for r²SCAN, 13% for PBEsol, 35% for LDA and 50% for HSE06.", "A doped cell's stress-free phases are searched twice, the second time harder. So a lower form may remain.", "Another quasi-random arrangement of the dopants changed 84 energies between phases by 24% on average, and 28 meV per formula unit at most."], "energy_over_the_polar_phase_meV_per_formula_unit": {"monoclinic (P2₁/c)": {"r²SCAN+rVV10": -9.6, "r²SCAN": -25.0, "PBEsol": -27.0, "LDA": -12.1, "HSE06": -35.1, "methods_agree_on_the_sign": "yes"}, "antipolar orthorhombic (Pbca)": {"r²SCAN+rVV10": -11.8, "r²SCAN": -8.0, "PBEsol": -8.6, "LDA": -9.8, "HSE06": -4.5, "methods_agree_on_the_sign": "yes"}, "tetragonal (P4₂/nmc)": {"r²SCAN+rVV10": -3.5, "r²SCAN": 3.3, "PBEsol": -2.8, "LDA": -22.2, "HSE06": 4.9, "methods_agree_on_the_sign": "no"}, "best-oriented polar": {"r²SCAN+rVV10": 0.0, "r²SCAN": 0.0, "PBEsol": 0.0, "LDA": 0.0, "HSE06": 0.0, "methods_agree_on_the_sign": "too close to tell"}}, "lowest_of_these": {"r²SCAN+rVV10": "antipolar", "r²SCAN": "monoclinic", "PBEsol": "monoclinic", "LDA": "tetragonal", "HSE06": "monoclinic"}, "changes": {"from": "ZrO2 with Gd on 6.25% of the cation sites and compensating vacancies on 1.56% of the O sites, as a (001) film at 0% biaxial strain", "the monoclinic (P2₁/c) phase's energy over that of the polar phase in the film's named orientation, in meV per formula unit": {"r²SCAN+rVV10": 5.5, "r²SCAN": 4.6, "PBEsol": 6.1, "LDA": 7.7, "HSE06": 5.4, "methods_agree_on_the_sign": "yes"}, "the antipolar orthorhombic (Pbca) phase's energy over that of the polar phase in the film's named orientation, in meV per formula unit": {"r²SCAN+rVV10": -5.2, "r²SCAN": -6.0, "PBEsol": -4.6, "LDA": -3.2, "HSE06": -5.7, "methods_agree_on_the_sign": "yes"}, "the tetragonal (P4₂/nmc) phase's energy over that of the polar phase in the film's named orientation, in meV per formula unit": {"r²SCAN+rVV10": -10.1, "r²SCAN": -8.3, "PBEsol": -11.0, "LDA": -15.3, "HSE06": -9.7, "methods_agree_on_the_sign": "yes"}, "the best-oriented polar phase's energy over that of the polar phase in the film's named orientation, in meV per formula unit": {"r²SCAN+rVV10": 0.0, "r²SCAN": 0.0, "PBEsol": 0.0, "LDA": 0.0, "HSE06": 0.0, "methods_agree_on_the_sign": "too close to tell"}, "the polar phase's gap, in eV": {"r²SCAN+rVV10": 0.05, "r²SCAN": 0.03, "PBEsol": 0.03, "LDA": 0.12, "HSE06": 0.05, "methods_agree_on_the_sign": "too close to tell"}, "the polar phase's last filled and first empty levels, in eV": {"HSE06": [0.02, 0.06]}}, "phases": {"polar orthorhombic (Pca2₁)": {"search": "PET-MAD relaxed 17 starts, of which 17 kept this phase, and r²SCAN+rVV10 refined 1.", "r²SCAN+rVV10": {"a_b_c_A": [5.224, 5.037, 5.16], "angles_deg": [89.5, 89.6, 90.0], "volume_per_cation_site_A3": 33.94, "by_element": {"Gd": {"coordination": 6.9, "bond_A": 2.317, "bader_charge_e": 2.21}, "Zr": {"coordination": 6.6, "bond_A": 2.136, "bader_charge_e": 2.68}, "O": {"coordination": 3.4, "bond_A": 2.141, "bader_charge_e": -1.35}}, "mean_anion_shifts_from_fluorite_A": {"tetragonal_along_a": 0.321, "polar_along_c": 0.264, "antipolar_along_c": 0.254}, "mean_stress_in_the_plane_GPa": -4.5, "rms_shift_from_the_pure_phase_A": 0.13}, "r²SCAN": {"a_b_c_A": [5.239, 5.048, 5.172], "angles_deg": [89.5, 89.6, 90.0]}, "PBEsol": {"a_b_c_A": [5.21, 5.026, 5.147], "angles_deg": [89.5, 89.6, 90.0]}, "LDA": {"a_b_c_A": [5.164, 4.992, 5.11], "angles_deg": [89.4, 89.6, 90.0]}, "gap_eV": {"r²SCAN+rVV10": 4.0, "r²SCAN": 4.02, "PBEsol": 3.53, "LDA": 3.63, "HSE06": 5.09}, "lowest_sites_found": [{"what": "anion vacancy", "bonded_sites": ["Zr", "Zr", "Zr"], "nearest_dopant_A": 4.4}]}, "monoclinic (P2₁/c)": {"search": "PET-MAD relaxed 20 starts, of which 20 kept this phase, and r²SCAN+rVV10 refined 4.", "r²SCAN+rVV10": {"a_b_c_A": [5.224, 5.037, 5.365], "angles_deg": [98.1, 90.1, 90.0], "volume_per_cation_site_A3": 34.94, "by_element": {"Gd": {"coordination": 6.8, "bond_A": 2.285, "bader_charge_e": 2.19}, "Zr": {"coordination": 6.5, "bond_A": 2.128, "bader_charge_e": 2.67}, "O": {"coordination": 3.4, "bond_A": 2.134, "bader_charge_e": -1.34}}, "mean_stress_in_the_plane_GPa": -5.5}, "r²SCAN": {"a_b_c_A": [5.239, 5.048, 5.395], "angles_deg": [98.2, 90.1, 90.0]}, "PBEsol": {"a_b_c_A": [5.21, 5.026, 5.367], "angles_deg": [98.5, 90.1, 90.0]}, "LDA": {"a_b_c_A": [5.164, 4.992, 5.32], "angles_deg": [98.5, 90.1, 90.0]}, "gap_eV": {"r²SCAN+rVV10": 4.14, "r²SCAN": 4.19, "PBEsol": 3.69, "LDA": 3.65, "HSE06": 5.25}, "last_filled_and_first_empty_levels'_shifts_from_the_polar_phase_eV": {"HSE06": [-0.11, 0.05]}, "lowest_sites_found": [{"what": "anion vacancy", "bonded_sites": ["Zr", "Zr", "Zr"], "nearest_dopant_A": 3.5}]}, "antipolar orthorhombic (Pbca)": {"search": "PET-MAD relaxed 19 starts, of which 19 kept this phase, and r²SCAN+rVV10 refined 3.", "r²SCAN+rVV10": {"a_b_c_A": [5.224, 5.037, 5.14], "angles_deg": [90.1, 90.1, 90.0], "volume_per_cation_site_A3": 33.82, "by_element": {"Gd": {"coordination": 6.4, "bond_A": 2.289, "bader_charge_e": 2.19}, "Zr": {"coordination": 6.7, "bond_A": 2.142, "bader_charge_e": 2.69}, "O": {"coordination": 3.4, "bond_A": 2.145, "bader_charge_e": -1.35}}, "mean_stress_in_the_plane_GPa": -3.1}, "r²SCAN": {"a_b_c_A": [5.239, 5.048, 5.153], "angles_deg": [90.1, 90.1, 90.0]}, "PBEsol": {"a_b_c_A": [5.21, 5.026, 5.129], "angles_deg": [90.1, 90.1, 90.0]}, "LDA": {"a_b_c_A": [5.164, 4.992, 5.091], "angles_deg": [90.1, 90.1, 90.0]}, "gap_eV": {"r²SCAN+rVV10": 3.82, "r²SCAN": 3.9, "PBEsol": 3.41, "LDA": 3.38, "HSE06": 4.91}, "last_filled_and_first_empty_levels'_shifts_from_the_polar_phase_eV": {"HSE06": [-0.1, -0.28]}, "lowest_sites_found": [{"what": "anion vacancy", "bonded_sites": ["Gd", "Zr", "Zr"], "nearest_dopant_A": 2.0}]}, "tetragonal (P4₂/nmc)": {"search": "PET-MAD relaxed 18 starts, of which 18 kept this phase, and r²SCAN+rVV10 refined 2.", "r²SCAN+rVV10": {"a_b_c_A": [5.224, 5.037, 5.122], "angles_deg": [90.4, 89.9, 90.0], "volume_per_cation_site_A3": 33.7, "by_element": {"Gd": {"coordination": 7.7, "bond_A": 2.339, "bader_charge_e": 2.22}, "Zr": {"coordination": 6.7, "bond_A": 2.152, "bader_charge_e": 2.69}, "O": {"coordination": 3.4, "bond_A": 2.161, "bader_charge_e": -1.35}}, "mean_stress_in_the_plane_GPa": -1.9, "rms_shift_from_the_pure_phase_A": 0.13, "share_of_Hf_and_Zr_with_eight_bonds_of_those_that_vacancies_allow": 0.99}, "r²SCAN": {"a_b_c_A": [5.239, 5.048, 5.135], "angles_deg": [90.4, 89.9, 90.0]}, "PBEsol": {"a_b_c_A": [5.21, 5.026, 5.107], "angles_deg": [90.4, 89.9, 90.0]}, "LDA": {"a_b_c_A": [5.164, 4.992, 5.064], "angles_deg": [90.3, 89.9, 90.0]}, "gap_eV": {"r²SCAN+rVV10": 4.54, "r²SCAN": 4.56, "PBEsol": 3.98, "LDA": 3.95, "HSE06": 5.66}, "last_filled_and_first_empty_levels'_shifts_from_the_polar_phase_eV": {"HSE06": [-0.12, 0.45]}, "lowest_sites_found": [{"what": "anion vacancy", "bonded_sites": ["Zr", "Zr", "Zr", "Zr"], "nearest_dopant_A": 4.1}]}, "best-oriented polar": {"search": "PET-MAD relaxed 20 starts, of which 20 kept this phase, and r²SCAN+rVV10 refined 4.", "r²SCAN+rVV10": {"a_b_c_A": [5.224, 5.037, 5.16], "angles_deg": [89.5, 89.6, 90.0], "volume_per_cation_site_A3": 33.94, "by_element": {"Gd": {"coordination": 6.9, "bond_A": 2.317, "bader_charge_e": 2.21}, "Zr": {"coordination": 6.6, "bond_A": 2.136, "bader_charge_e": 2.68}, "O": {"coordination": 3.4, "bond_A": 2.141, "bader_charge_e": -1.35}}, "mean_stress_in_the_plane_GPa": -4.5}, "r²SCAN": {"a_b_c_A": [5.239, 5.048, 5.172], "angles_deg": [89.5, 89.6, 90.0]}, "PBEsol": {"a_b_c_A": [5.21, 5.026, 5.147], "angles_deg": [89.5, 89.6, 90.0]}, "LDA": {"a_b_c_A": [5.164, 4.992, 5.11], "angles_deg": [89.4, 89.6, 90.0]}, "gap_eV": {"r²SCAN+rVV10": 4.0, "r²SCAN": 4.02, "PBEsol": 3.53, "LDA": 3.63, "HSE06": 5.09}, "last_filled_and_first_empty_levels'_shifts_from_the_polar_phase_eV": {"HSE06": [0.0, 0.0]}}, "non-polar orthorhombic (Pbcn)": {"not_found": "It wasn't found without stress, so it wasn't tried as a film."}}, "r²SCAN+rVV10_structure_of_the_polar_phase": {"cell_A": [[10.448, 0.0, 0.0], [0.0, 10.074, 0.0], [0.07, 0.083, 10.32]], "fractional_positions": {"Gd": "0.0064 0.0076 0.0120; 0.2364 0.5060 0.2500", "Zr": "0.0174 0.0055 0.5039; 0.0012 0.2376 0.2624; 0.9856 0.2405 0.7529; 0.0124 0.5079 0.9972; 0.0147 0.5109 0.5022; 0.9859 0.7416 0.2516; 0.9845 0.7392 0.7508; 0.2406 0.0062 0.2551; 0.2322 0.0078 0.7530; 0.2688 0.2381 0.9964; 0.2684 0.2399 0.5021; 0.2343 0.5073 0.7514; 0.2640 0.7391 0.9973; 0.2669 0.7425 0.5037; 0.5145 0.0037 0.9978; 0.5175 0.0106 0.4973; 0.4875 0.2392 0.2426; 0.4840 0.2411 0.7455; 0.5144 0.5060 0.9981; 0.5119 0.5097 0.4995; 0.4816 0.7459 0.2477; 0.4841 0.7413 0.7499; 0.7369 0.0137 0.2493; 0.7339 0.0078 0.7459; 0.7533 0.2391 0.9853; 0.7669 0.2430 0.4985; 0.7282 0.5267 0.2588; 0.7336 0.5083 0.7439; 0.7657 0.7392 0.9948; 0.7663 0.7473 0.5032", "O": "0.1449 0.1497 0.1360; 0.1233 0.1422 0.3836; 0.1334 0.1452 0.6282; 0.1197 0.1503 0.8750; 0.0463 0.4062 0.1733; 0.1700 0.3995 0.4376; 0.0641 0.4109 0.6841; 0.1815 0.4095 0.9332; 0.1219 0.6545 0.1204; 0.1131 0.6495 0.3822; 0.1347 0.6418 0.6264; 0.1171 0.6415 0.8727; 0.0680 0.9173 0.2086; 0.1900 0.9139 0.4410; 0.0662 0.9089 0.6820; 0.1862 0.9058 0.9278; 0.3867 0.0998 0.1246; 0.3730 0.1107 0.3734; 0.3846 0.1052 0.6238; 0.3681 0.1033 0.8738; 0.3433 0.3428 0.1571; 0.4271 0.3499 0.4142; 0.3178 0.3412 0.6748; 0.4332 0.3422 0.9175; 0.3913 0.6107 0.1211; 0.3717 0.6149 0.3817; 0.3837 0.6054 0.6286; 0.3663 0.6032 0.8752; 0.3151 0.8390 0.1778; 0.4339 0.8477 0.4260; 0.3179 0.8397 0.6825; 0.4349 0.8371 0.9288; 0.6327 0.1387 0.1186; 0.6220 0.1491 0.3723; 0.6344 0.1448 0.6226; 0.6126 0.1413 0.8708; 0.6106 0.3914 0.1636; 0.6782 0.4117 0.4255; 0.5672 0.4072 0.6710; 0.6781 0.4064 0.9150; 0.6306 0.6479 0.1280; 0.6179 0.6489 0.3742; 0.6321 0.6453 0.6240; 0.6152 0.6416 0.8756; 0.5712 0.9104 0.1803; 0.6856 0.9130 0.4253; 0.5678 0.9085 0.6744; 0.6822 0.9074 0.9245; 0.8712 0.1544 0.1372; 0.8723 0.1051 0.3791; 0.8845 0.1078 0.6259; 0.8570 0.1097 0.8720; 0.9203 0.3522 0.4108; 0.8190 0.3434 0.6709; 0.9244 0.3412 0.9310; 0.8735 0.6000 0.1274; 0.8656 0.6132 0.3776; 0.8825 0.6076 0.6251; 0.8637 0.5989 0.8733; 0.8281 0.8562 0.1647; 0.9336 0.8414 0.4329; 0.8170 0.8416 0.6770; 0.9290 0.8279 0.9216"}}, "run_times": ["one phase's search with PET-MAD, and its r²SCAN+rVV10 relaxations in our DFT code, 5 runs (95 atoms): 604 to 1,074 s each on 4 vCPUs (AMD EPYC).", "one phase's search with PET-MAD, and its r²SCAN+rVV10 relaxations in our DFT code, 5 runs (95 atoms): 894 to 1,762 s each on 8 vCPUs (AMD EPYC).", "tighter r²SCAN+rVV10 relaxations of the phases in our DFT code, 6 runs (95 atoms): 49 to 187 s each on 8 vCPUs (AMD EPYC, Intel Xeon).", "one phase's r²SCAN+rVV10 relaxations in our DFT code as a clamped film, with starts and steps from PET-MAD, 5 runs (95 atoms): 166 to 911 s each on 8 vCPUs (AMD EPYC, AMD EPYC 9755, Intel Xeon).", "r²SCAN+rVV10 single points in our DFT code, with a search for lower electronic states and Bader charges (95 atoms): 1,910 s on 8 vCPUs (Intel Xeon).", "the phases, bands and saddle relaxed again in r²SCAN, in our DFT code, with steps from PET-MAD (95 atoms): 2,297 s on 8 vCPUs (Intel Xeon).", "tighter r²SCAN relaxations of the phases in our DFT code (95 atoms): 319 s on 8 vCPUs (Intel Xeon).", "r²SCAN single points in our DFT code, with a search for lower electronic states (95 atoms): 670 s on 8 vCPUs (AMD EPYC).", "the phases, bands and saddle relaxed again in PBEsol, in our DFT code, with steps from PET-MAD (95 atoms): 2,031 s on 8 vCPUs (Intel Xeon).", "tighter PBEsol relaxations of the phases in our DFT code (95 atoms): 204 s on 8 vCPUs (Intel Xeon).", "PBEsol single points in our DFT code, with a search for lower electronic states (95 atoms): 598 s on 8 vCPUs (Intel Xeon).", "the phases, bands and saddle relaxed again in LDA, in our DFT code, with steps from PET-MAD (95 atoms): 1,743 s on 8 vCPUs (Intel Xeon).", "tighter LDA relaxations of the phases in our DFT code (95 atoms): 183 s on 8 vCPUs (Intel Xeon).", "LDA single points in our DFT code, with a search for lower electronic states (95 atoms): 645 s on 8 vCPUs (Intel Xeon).", "HSE06 single points in our DFT code, with a search for lower electronic states (95 atoms): 2,392 s on 16 vCPUs (Intel Xeon)."]}